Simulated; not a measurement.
{"formula": "RbMgNpBr6", "space_group": "P-31c", "property": "electric field gradients and quadrupole couplings", "method": {"name": "r²SCAN+U (U = 1 eV on Np)", "program": "dft", "known_error": "In our tests on 74 crystals, none a known magnet or with a U, 83 quadrupole couplings lay typically 10% from the measured ones, but small ones can be far off, and in four salts with nearly degenerate d orbitals Fe's Mössbauer splittings were mostly 1.6 to 3 times too large."}, "notes": ["The gradients are for atoms at rest. Vzz is the tensor's principal value of largest size. A coupling is the size of eQVzz/h, for the isotope's tabulated quadrupole moment Q (Stone, IAEA, INDC(NDS)-0833, 2021).", "Spin–orbit coupling is left out, which can move the gradients at and beside Np. In our tests it moved some heavy elements' by next to nothing, and Bi's in Bi₂Se₃ by over half.", "The remaining notes are on the crystal's structure and ground state.", "The ground state's moments on neptunium are the spins alone, without the orbital moments that spin–orbit coupling brings. The real moments on neptunium, and their order, may be quite different, or they may vanish.", "With spin–orbit coupling a gap in r²SCAN+U is usually too narrow, so it needn't be nearer the real one than the gap without.", "r²SCAN+U can choose the wrong magnetic order, or give one to a crystal that really has none."], "caution": "Some of these results are doubtful; see the notes after them.", "structure": {"cell": {"a": 7.288, "c": 14.958}, "sites": [["Rb", "2b", 0, 0, 0], ["Mg", "2c", "1/3", "2/3", 0.25], ["Np", "2d", "2/3", "1/3", 0.25], ["Br", "12i", 0.0225, 0.3809, 0.1438]], "relaxed_in": "r²SCAN+U (U = 1 eV on Np)", "starting_structure": "a calculated one from the Alexandria database"}, "values": {"sites": {"Rb": {"Vzz_1e21_V_per_m2": -1.34, "asymmetry": 0.21, "isotope": "87Rb", "quadrupole_coupling_size_MHz": 4.32, "highest_NQR_line_MHz": 2.18}, "Mg": {"Vzz_1e21_V_per_m2": -0.13, "asymmetry": 0.32, "isotope": "25Mg", "quadrupole_coupling_size_MHz": 0.626, "highest_NQR_line_MHz": 0.184}, "Np": {"Vzz_1e21_V_per_m2": null}, "Br": {"Vzz_1e21_V_per_m2": -10.1, "asymmetry": 0.41, "isotope": "79Br", "quadrupole_coupling_size_MHz": 75.0, "highest_NQR_line_MHz": 38.6}}}, "ground_state": {"method": "r²SCAN+U", "program": "dft", "energy_above_hull_meV_per_atom": 33, "magnetic_order": "ferromagnetic", "kind_of_order_is_decided_in_this_method": false}, "notes_on_the_results": {"notes": ["In 10²¹ V/m², Vzz comes out as −10.1 (asymmetry 0.90) at Np. That isn't given as a value, since the f shell may be partly filled, and this calculation can't be relied on for which of its orbitals are filled.", "By Löwdin's projections, Br's p orbital along the axis of Vzz holds 1.91 electrons, and the two across it 1.83 each on average. These counts move charge from anions to cations, so they compare only between sites with like neighbours, and to about 0.03 electron. In our tests an imbalance of under 0.2 electron followed the gradient poorly.", "The gradients are those of the magnetic state, whose order, uneven filling of the orbitals or slight distortion can give a site a gradient or an asymmetry that the structure's symmetry forbids. Where it makes a site's atoms differ, the largest is given. Vzz runs from −10.1 to −9.7 at Br. An NQR line leaves out the hyperfine field of that order, which would split it.", "Where the asymmetry is near 1, Vzz's sign and axis say little.", "The remaining notes are on the crystal's structure and ground state.", "The magnetic order is undecided, since the lowest states are too close to rank with confidence. The spins lie 7.3 Å or more apart and hardly couple, so they would be paramagnetic at all but the lowest temperatures.", "An order of the f orbitals strains the crystal by up to 0.9% and shifts atoms by up to 0.05 Å, which is averaged out in the structure that is given.", "The electrons with a U may settle in several states, and this is the lowest that a search found in this cell."]}, "run_times": {"this_property": ["r²SCAN+U single point with electric field gradients (18 atoms, 60 k-points, spin-polarised): 91 s on 16 vCPUs (Intel Xeon).", "r²SCAN+U single point (18 atoms, 60 k-points, spin-polarised): 82 s on 16 vCPUs (Intel Xeon).", "Together these used 46 vCPU-minutes."]}}